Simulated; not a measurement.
{"formula": "CuPdSbS3", "space_group": "P2_12_12_1", "property": "doping limits", "method": {"name": "r²SCAN supercells of the charged native defects, at one k-point, corrected for their size, and set against HSE06's band edges", "program": "VASP 6.6.1, with our DFT code for the band edges and the permittivity, and pydefect 0.10.1 for the correction", "known_error": "Where two crystals' limits differed by 0.75 eV or more, the one with the lower value had reached the higher measured carrier density in 26 of 26 p-type pairs, mostly against three oxides, and 36 of 47 n-type ones, and in wide gaps the limits can be too hopeful by 0.7 eV or more."}, "notes": ["The limits are from vacancies of Cu, Pd, Sb and S; interstitial Cu, Pd, Sb and S; the antisites S on Cu, S on Pd, S on Sb, Cu on S, Pd on S, Pd on Cu, Sb on Cu, Sb on Pd, Cu on Pd, Cu on Sb, Pd on Sb and Sb on S. Net charges are in brackets, with any spin. With its electrons paired, each is taken at its usual charges, or, if it has none, at growing charges of both signs, up to one that is too great for it, and beyond 4 only as far as its ions' full charges lead. Unpaired electrons are tried where one of those states has a level for them. A listed state needn't be the defect's stable one anywhere in the gap, and at a high charge may include carriers that the host traps beside it. The supercell has 96 atoms, and its images lie 12.6 Å apart. There, at one mean-value k-point, away from Γ, VASP relaxed 118 defect structures with PBEsol, and then, with r²SCAN, each defect's best at each charge that it held. A relaxation stops, often at its first step in the second functional, once it is predicted to gain under 4 meV more in the first or 8 meV in the second, and that gain is counted. One that runs out of steps may have up to 50 meV left. The size correction (after Kumagai and Oba) uses a static permittivity of 20 to 29 by axis.", "A limit is the Fermi level at which the first of these native defects costs nothing, and says nothing of whether a dopant dissolves or is shallow.", "The remaining notes are on the crystal's structure and ground state.", "r²SCAN puts Cu's and Ag's filled d levels too high, so such a compound's gap is typically 0.6 to 1.1 eV too narrow, and can close."], "caution": "Some of these results are doubtful; see the notes after them.", "structure": {"cell": {"a": 5.013, "b": 7.557, "c": 12.714}, "sites": [["Cu", "4a", 0.0266, 0.1184, 0.4361], ["Pd", "4a", 0.0059, 0.6303, 0.7508], ["Sb", "4a", 0.0417, 0.1241, 0.1278], ["S", "4a", 0.2203, 0.1284, 0.9134], ["S", "4a", 0.2284, 0.6295, 0.9161], ["S", "4a", 0.2491, 0.379, 0.7054]], "relaxed_in": "r²SCAN", "starting_structure": "a calculated one from the Open Quantum Materials Database"}, "values": {"host_band_gap_eV": 1.34, "p_type_limit_above_valence_band_eV": -0.48, "n_type_limit_below_conduction_band_eV": 0.0, "growth_for_these_limits": "the best for each doping", "are_only_lower_bounds": true}, "ground_state": {"method": "r²SCAN", "program": "our DFT code", "energy_above_hull_meV_per_atom": 0, "magnetic_order": "none"}, "notes_on_the_results": {"notes": ["Aligned by the mean electrostatic potential, HSE06's valence-band top lies 0.50 eV below r²SCAN's, and its conduction-band bottom 0.15 eV above r²SCAN's, whose gap is 0.70 eV with the supercell's settings. These values leave out spin–orbit coupling, which narrows the ground state's gap by 0.03 eV. The chemical potentials are bounded by the crystal's competing phases, calculated in our DFT code with r²SCAN at 0 K. Any lower form of its own formula is ignored.", "p-type limit: −0.48 eV, counted from the valence-band top into the gap, and so inside the band. Only with the Fermi level there would Sb on Cu (2+) cost nothing. This is in the growth that favours p-type doping most, with chemical potentials, counted from the elements at 0 K, of −0.47 eV for Cu, −0.83 eV for Pd, −0.85 eV for Sb and −0.10 eV for S, in equilibrium with solid PdS from the Materials Project, solid CuS from the Materials Project and solid PdS₂ from the Materials Project.", "In that growth, with the Fermi level at the valence-band top, the formation energies, in the order in which the donors would pin it, are 0.95 eV for Sb on Cu (2+), 0.54 eV for interstitial Cu (+), 1.19 eV for interstitial Pd (2+, spin 1), 0.77 eV for S on Sb (+), 2.35 eV for S on Cu (3+), 2.41 eV for interstitial Sb (3+), 0.82 eV for Pd on Cu (+), 0.93 eV for Sb on Pd (+), 2.01 eV for S on Cu (2+, spin 1/2), 1.02 eV for interstitial Pd (+, spin 1/2), 2.24 eV for the S vacancy (2+), 2.38 eV for interstitial Sb (2+, spin 1/2), 2.98 eV for Pd on S (2+), 2.01 eV for Cu on S (+), 2.04 eV for Sb on Cu (+, spin 1/2), 2.06 eV for S on Cu (+), 2.10 eV for the S vacancy (+, spin 1/2), 2.78 eV for Pd on S (+, spin 1/2) and 2.96 eV for interstitial Sb (+). Where a defect costs more at a greater charge, by these energies it never takes that charge with the Fermi level in the gap. Sb on Cu (2+) has 4 S at 2.54 to 2.65 Å, where Cu had 4 S at 2.28 Å, and lies 0.5 Å off the site.", "n-type limit: 0.00 eV, counted from the conduction-band bottom into the gap. With the Fermi level there, the Cu vacancy (−) and Cu on Sb (2−) cost nothing. By HSE06's edges that is too near the edge to tell whether n-type doping is hindered. This is in the growth that favours n-type doping most, with chemical potentials, counted from the elements at 0 K, of −0.29 eV for Cu, −0.65 eV for Pd, −0.28 eV for Sb and −0.41 eV for S, in equilibrium with solid Cu₉Sb₄S₁₂ (structure by analogy) and solid PdSbS from the Materials Project. The limit depends on how stable solid Cu₉Sb₄S₁₂ really is, for which only a predicted structure was used.", "In that growth, with the Fermi level at the conduction-band bottom, the formation energies, in the order in which the acceptors would pin it, are 0.00 eV for the Cu vacancy (−), −0.01 eV for Cu on Sb (2−), 0.12 eV for the Pd vacancy (2−), 0.44 eV for the Sb vacancy (3−), 0.15 eV for Cu on Pd (−), 0.74 eV for the S vacancy (2−), 0.74 eV for the Sb vacancy (2−, spin 1/2), 0.38 eV for Cu on Sb (−, spin 1/2), 0.96 eV for Pd on Sb (2−, spin 1/2), 2.25 eV for Cu on S (3−), 0.75 eV for Pd on Sb (−), 0.84 eV for Sb on S (−), 1.70 eV for Pd on S (2−), 1.14 eV for the Pd vacancy (−, spin 1/2), 1.16 eV for the S vacancy (−, spin 1/2), 2.40 eV for interstitial S (2−), 1.69 eV for Pd on S (−, spin 1/2), 1.71 eV for Cu on S (−) and 2.17 eV for interstitial S (−, spin 1/2). Where a defect costs more at a greater charge, by these energies it never takes that charge with the Fermi level in the gap. Around the Cu vacancy (−), its 4 nearest S (at first 2.28 Å away) move by under 0.05 Å on average.", "Interstitial Pd (3+), interstitial Sb (5+), interstitial Sb (4+), S on Pd (2+), S on Pd (+), Cu on S (3+), Cu on S (2+), Pd on S (4+), Pd on S (3+), Sb on Cu (4+), Sb on Cu (3+), Sb on Pd (3+) and Sb on Pd (2+) are left out, since each doesn't hold that charge here, and takes electrons from the valence band or from distant atoms. S on Pd (2−), S on Pd (−), Cu on S (2−), Pd on S (4−) and Pd on S (3−) are left out, since each doesn't hold that charge here, and gives electrons to the conduction band or to distant atoms. Whether a defect holds a charge was tested only in PBEsol or r²SCAN, so a state that is left out might be held with the Fermi level between r²SCAN's band edge and HSE06's. Both limits lie beyond r²SCAN's own band edges, so such a state could pin the Fermi level sooner. A hole or an electron in a wide orbital that is made of a band's own states is taken to move with that band's edge from r²SCAN to HSE06. The formation energies above include that change, which is 0.99 eV for the S vacancy (2+), 0.50 eV for the S vacancy (+, spin 1/2), 0.50 eV for interstitial Pd (2+, spin 1), 0.99 eV for interstitial Sb (3+), 0.50 eV for interstitial Sb (2+, spin 1/2), 0.99 eV for S on Cu (3+), 0.50 eV for S on Cu (2+, spin 1/2), 0.99 eV for Pd on S (2+), 0.50 eV for Pd on S (+, spin 1/2), 0.15 eV for Sb on Cu (+, spin 1/2), 0.50 eV for the Pd vacancy (−, spin 1/2), 0.29 eV for interstitial S (2−), 0.15 eV for interstitial S (−, spin 1/2), 0.29 eV for Cu on S (3−), 0.29 eV for Pd on S (2−), 0.15 eV for Pd on S (−, spin 1/2) and 0.15 eV for Pd on Sb (2−, spin 1/2).", "A separate study of Cu on Pd found a state at a charge of +1 that isn't counted here. In the same growth it would put the p-type limit at 0.13 eV, so the one that is given may be too hopeful."]}, "run_times": {"this_property": ["Our DFT code, r²SCAN single point (24 atoms, 24 k-points): 25 s on 4 vCPUs (Intel Xeon 6975P-C).", "Our DFT code, HSE06 single point with band energies (24 atoms, 54 k-points, bands at 3 k-points): 5.2 min on 32 vCPUs (Intel Xeon).", "Our DFT code, r²SCAN single point with band energies (24 atoms, 48 k-points, bands at 4 k-points): 47 s on 4 vCPUs (Intel Xeon).", "Our DFT code, r²SCAN DFPT Γ-point phonons, permittivity and Born charges with their ground state (24 atoms, 96 k-points, further k-points of its own for the field's response): 9.1 min on 16 vCPUs (Intel Xeon).", "pydefect, finite-size charge corrections, 159 runs: 2 to 4 s each on 4 vCPUs, summing to 6.4 min.", "Its runs, timed or not, include those on the perfect crystal, and any on an element, but not those behind its hull of competing phases."]}}